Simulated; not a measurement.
{"formula": "Rh4CuZn3", "space_group": "I4/mmm", "property": "plasma frequency and Fermi velocity", "method": {"name": "r²SCAN", "program": "The DFT code and BoltzTraP2 26.3.1", "known_error": "In our tests on 28 metals, its plasma frequencies missed the measured ones by 13% in the median and were mostly too high, most of all in the magnets Fe and FeSn, at 1.7 and 2.6 times the measured."}, "notes": ["BoltzTraP2 interpolated the bands from 9001 irreducible k-points. The sums over the Fermi surface are at 300 K, without spin–orbit coupling. The plasma frequency is Drude's, unscreened. All electrons are taken to have one mean free path λ, which isn't calculated. Correlations that make electrons heavier are left out."], "structure": {"cell": {"a": 4.203, "c": 11.929}, "sites": [["Rh", "8g", 0, 0.5, 0.1243], ["Cu", "2a", 0, 0, 0], ["Zn", "2b", 0, 0, 0.5], ["Zn", "4e", 0, 0, 0.2491]], "relaxed_in": "r²SCAN", "starting_structure": "a calculated one from the Alexandria database"}, "values": {"plasma_frequency_eV": 5.37, "rms_fermi_velocity_1e5_m_per_s": 3.91, "resistivity_times_mean_free_path_1e-16_ohm_m2": 8.09, "lowest_plasma_frequency_eV": 5.04, "highest_plasma_frequency_eV": 5.52, "resistivity_times_mean_free_path_along_best_axis_1e-16_ohm_m2": 7.27, "resistivity_times_mean_free_path_along_worst_axis_1e-16_ohm_m2": 10.5}, "ground_state": {"method": "r²SCAN", "program": "dft", "energy_above_hull_meV_per_atom": 47, "magnetic_order": "none"}, "notes_on_the_results": {"notes": ["The plasma frequency is 5.52 eV in the ab plane and 5.04 along c, with a root mean square of 5.37. On their own k-mesh, these sums have 0.95 states per eV and atom at the Fermi level.", "The resistivity times λ is 7.27 × 10⁻¹⁶ Ω m² in the ab plane and 10.5 along c, with a harmonic mean of 8.09."]}, "run_times": {"this_property": ["r²SCAN single point with band energies, 2 runs (8 atoms, 400 k-points): 17 s (bands at 87 k-points) and 21 s (bands at 180 k-points) on 4 vCPUs (AMD EPYC).", "r²SCAN single point with band energies, 17 runs (8 atoms, 400 k-points): from 10 s (bands at 320 k-points) to 20 s (bands at 1,286 k-points) on 16 vCPUs (AMD EPYC), summing to 4.3 min.", "BoltzTraP2, band interpolation and Boltzmann transport, 5 runs (8 atoms, 9 bands): from 6 s (87 irreducible k-points) to 75 s (3,053 irreducible k-points) on 4 vCPUs (Intel Xeon), summing to 1.9 min.", "BoltzTraP2, band interpolation and Boltzmann transport (8 atoms, 9 bands, 9,001 irreducible k-points): 6.5 min on 32 vCPUs (AMD EPYC).", "Together these used 4.8 vCPU-hours."]}}